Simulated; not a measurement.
{"material": "amorphous Ge₁₀Te₉₀", "family": "infrared chalcogenide glasses", "design": {"base": "Te", "second": "Ge", "second_percent": 10, "third": null, "third_percent": 0, "fourth": null, "fourth_percent": 0}, "nominal_atomic_percent": {"Ge": 10.0, "Te": 90.0}, "method": "One cell of this glass, which learned potentials quenched from the melt and DFT then relaxed. One cell's values scatter about the glass's. The melts were cooled under a load, which was chosen to bring six trial glasses near their measured densities. So fast a quench leaves more disorder than a real glass has, and the composition may really crystallise or unmix. VASP then calculated the cells in r²SCAN+rVV10 at one k-point, without spin. A learned potential proposes how the ions follow a strain or a field, and directions in which it slides are pinned. That can leave one cell's modulus a fifth too high. The moduli are Voigt's averages, an upper bound. Neighbours are counted within 0.4 Å of the sum of their covalent radii but not across four-membered rings, and their means are over the atoms. The mean bond length averages each kind of bond's median. The formation energy is from the elements' crystals and molecules, with no correction. The electrons' responses are plain r²SCAN's. The spectrum is of independent electrons on a finer mesh, with the empty bands raised by HSE06's shift. Tauc's line is fitted where α is 100,000 to 400,000 per cm. The index is at 1550 nm, from that spectrum alone. The index leaves out the defects' absorption, below the Tauc gap or under 0.25 eV in r²SCAN. A nearly gapless cell's index can be a fifth from the others'.", "check_against_measurements": {"summary": "Against measurements on chalcogenide films and glasses, this method's mean error, and its root-mean-square error in a change, were: density 3% low and 4% (32 cases, and 1 with no value); Young's modulus 14% low and 20% (32 cases); index 7% high and 11% (18 cases); dielectric constant κ 4% high and 24% (8 cases, and 2 with no value); Tauc gap 22% low and 29% (27 cases). Over amorphous materials of all sorts, they were 1% high and 2% for 50 bond lengths, and 1% high and 13% for 53 coordination numbers. Between like materials the Tauc gap did no better than predicting no change. There were too few cases to judge dielectric constant κ. No formation energy or thermal conductivity was compared.", "properties": {"density": {"bar": "met", "least_change_taken_as_resolved": "10%"}, "Young's modulus": {"bar": "missed, with an error in a change of 20%, against a bar of 13% and 44% for predicting no change", "least_change_taken_as_resolved": "22%"}, "refractive index": {"bar": "missed, with an error in a change of 11%, against a bar of 3.5% and 22% for predicting no change", "least_change_taken_as_resolved": "13%"}, "mean bond length": {"bar": "missed, with an error in a change of 2.7% among films, against a bar of 2% and 22% for predicting no change", "least_change_taken_as_resolved": "4%"}, "mean coordination number": {"bar": "missed, with an error in a change of 13% (15% among films), against a bar of 10% and 69% for predicting no change", "least_change_taken_as_resolved": "17%"}}, "failed": {"Tauc gap, between like materials": "an error in a change of 29%, against a bar of 9% and 24% for predicting no change"}}, "atoms_in_the_cell": {"Ge": 10, "Te": 90}, "density_g_per_cm3": 5.576, "youngs_modulus_gpa": 18.876, "mean_coordination": 2.5, "mean_bond_length_angstrom": 2.804, "formation_energy_ev_per_atom": 0.104, "bulk_modulus_gpa": 14.699, "shear_modulus_gpa": 7.339, "failures": [], "structure_from_the_learned_potential": {"cubic_cell_side_angstrom": 15.222, "positions_angstrom": {"Ge": [[13.664, 9.38, 3.239], [6.545, 7.218, 3.265], [13.423, 11.097, 15.199], [0.113, 5.695, 2.901], [5.64, 15.014, 6.014], [6.634, 14.343, 12.685], [7.923, 12.928, 8.382], [12.186, 4.59, 4.83], [14.135, 4.298, 11.865], [10.067, 13.932, 1.443]], "Te": [[12.625, 3.267, 8.663], [13.478, 2.314, 5.298], [7.741, 4.098, 1.009], [5.226, 2.124, 10.125], [6.581, 0.873, 14.798], [7.164, 0.165, 8.126], [8.762, 6.672, 1.751], [3.23, 5.387, 7.828], [11.586, 3.991, 14.733], [14.278, 9.866, 9.31], [7.685, 7.317, 7.667], [14.655, 5.247, 14.238], [6.24, 6.165, 13.612], [10.397, 1.276, 5.694], [7.214, 12.734, 14.746], [8.071, 4.622, 11.278], [13.38, 1.376, 2.205], [2.694, 10.975, 10.517], [3.95, 14.311, 12.36], [9.416, 15.052, 11.805], [0.157, 1.952, 11.462], [11.692, 7.004, 10.066], [0.258, 6.88, 5.452], [1.283, 2.886, 2.032], [2.211, 12.048, 2.733], [4.599, 5.962, 5.398], [5.409, 9.235, 7.824], [10.303, 5.456, 7.979], [10.572, 1.397, 8.494], [12.975, 12.907, 11.491], [4.564, 9.925, 12.436], [10.531, 10.22, 4.373], [0.31, 8.261, 1.546], [6.968, 11.753, 10.566], [7.303, 11.426, 6.292], [0.734, 3.632, 5.016], [9.605, 4.01, 5.203], [0.626, 10.78, 14.2], [4.545, 12.251, 1.018], [0.389, 13.78, 12.081], [11.99, 8.096, 12.998], [3.383, 4.002, 10.935], [15.203, 14.433, 14.742], [9.383, 0.974, 14.345], [12.214, 8.831, 0.496], [1.8, 1.998, 14.512], [4.736, 7.328, 11.402], [0.217, 12.365, 8.945], [11.719, 12.668, 13.979], [3.665, 4.011, 13.765], [0.1, 14.485, 4.945], [13.16, 1.343, 14.627], [7.869, 10.045, 14.133], [6.887, 0.554, 3.829], [11.556, 3.646, 11.951], [4.964, 7.559, 0.45], [5.445, 3.764, 2.441], [3.891, 8.875, 5.269], [6.543, 9.911, 3.103], [1.756, 6.466, 13.195], [8.667, 7.408, 10.88], [14.448, 6.039, 9.937], [2.005, 14.287, 6.921], [12.683, 5.504, 2.482], [8.124, 13.378, 3.264], [11.45, 12.768, 3.684], [3.736, 14.846, 0.26], [14.043, 12.01, 2.418], [2.829, 8.957, 2.505], [9.478, 10.502, 11.271], [6.852, 3.932, 8.789], [12.709, 6.518, 6.472], [10.15, 10.35, 8.475], [10.582, 1.218, 2.455], [4.722, 12.565, 6.001], [3.388, 5.393, 1.366], [10.51, 13.123, 8.332], [3.656, 1.434, 6.233], [4.239, 13.184, 9.715], [12.194, 0.707, 11.593], [0.087, 9.772, 5.404], [1.903, 14.877, 2.78], [12.891, 10.123, 6.918], [15.013, 1.807, 8.718], [9.009, 10.029, 1.728], [2.924, 7.934, 8.815], [5.976, 3.351, 5.826], [9.374, 7.146, 13.632], [8.747, 7.207, 4.99], [0.232, 8.816, 12.305]]}}, "structure_relaxed_by_dft": {"cubic_cell_side_angstrom": 15.378, "positions_angstrom": {"Ge": [[12.794, 9.809, 3.236], [6.836, 7.261, 3.513], [13.245, 11.195, 0.037], [15.157, 6.334, 2.906], [5.795, 15.18, 6.448], [6.898, 14.058, 13.409], [8.031, 12.777, 8.512], [12.19, 4.631, 4.878], [14.392, 4.628, 11.906], [11.096, 14.976, 0.255]], "Te": [[12.904, 3.334, 8.569], [13.398, 2.24, 5.404], [8.162, 3.7, 1.459], [4.696, 2.64, 10.497], [7.115, 0.844, 14.873], [7.165, 15.258, 8.694], [8.964, 6.646, 1.931], [3.119, 5.58, 7.592], [11.172, 3.441, 15.255], [0.175, 11.305, 8.827], [7.287, 7.598, 7.785], [15.142, 5.16, 14.354], [6.586, 5.52, 13.355], [10.604, 1.344, 5.791], [6.924, 11.985, 15.05], [8.363, 4.397, 10.527], [13.608, 1.378, 2.582], [2.823, 10.806, 11.233], [4.542, 14.523, 12.314], [8.948, 14.229, 11.834], [0.626, 2.558, 11.321], [11.932, 7.116, 10.144], [0.377, 6.899, 5.393], [1.073, 4.052, 2.57], [2.068, 12.235, 2.905], [4.605, 6.398, 4.995], [5.353, 9.642, 7.512], [10.555, 5.4, 8.129], [11.239, 1.202, 8.921], [12.951, 13.226, 11.387], [4.401, 9.184, 12.851], [10.485, 10.652, 4.454], [0.159, 8.479, 1.415], [7.252, 11.356, 10.649], [7.311, 11.636, 6.255], [0.793, 3.697, 5.281], [9.624, 4.006, 5.461], [0.31, 10.982, 14.377], [3.744, 12.633, 0.686], [0.11, 14.159, 12.167], [12.262, 7.848, 13.125], [2.853, 4.591, 11.281], [15.25, 14.371, 14.918], [9.692, 1.037, 13.613], [12.366, 8.708, 0.55], [1.997, 1.642, 14.867], [5.054, 6.897, 11.178], [14.388, 13.792, 8.916], [11.482, 12.616, 14.098], [3.95, 3.611, 14.603], [0.228, 14.53, 5.492], [13.301, 1.134, 14.914], [8.11, 9.513, 14.248], [7.353, 0.577, 4.418], [11.904, 3.852, 12.076], [5.675, 7.174, 0.013], [5.762, 3.047, 2.845], [3.767, 9.098, 4.456], [6.573, 9.855, 2.953], [1.721, 6.932, 13.524], [8.88, 7.303, 10.878], [14.753, 6.469, 10.087], [2.29, 14.522, 7.353], [12.612, 5.809, 2.574], [7.675, 13.688, 2.838], [10.41, 13.105, 2.942], [3.955, 15.346, 0.811], [13.538, 12.257, 2.398], [2.931, 8.992, 1.801], [9.793, 10.276, 11.409], [5.949, 4.595, 8.885], [12.768, 6.451, 6.675], [10.894, 10.208, 8.803], [10.897, 2.149, 2.437], [4.552, 12.883, 6.24], [4.112, 5.23, 1.522], [10.633, 12.946, 8.417], [3.856, 1.546, 6.494], [4.41, 12.868, 10.122], [12.349, 1.101, 11.722], [15.108, 9.675, 4.845], [1.911, 15.006, 3.318], [13.738, 9.929, 7.292], [0.151, 2.154, 8.612], [9.17, 9.652, 1.67], [3.185, 8.028, 8.853], [5.997, 3.617, 5.733], [9.639, 6.737, 13.515], [8.747, 7.321, 5.365], [0.08, 8.945, 12.492]]}}, "run_times": ["melt and quench on a learned NEP in LAMMPS, and an anneal on PET-MAD-S 1.6, 6 runs (100 atoms): 616 to 1,425 s each on 4 vCPUs (AMD EPYC, Intel Xeon).", "r²SCAN+rVV10 relaxation in VASP, 6 runs (100 atoms): 1,352 to 3,198 s each on 16 vCPUs (AMD EPYC, Intel Xeon).", "r²SCAN response to a field in VASP, with no result, 3 runs: 100 to 7,108 s each on 16 vCPUs (AMD EPYC, Intel Xeon).", "r²SCAN+rVV10 elastic constants in VASP, 6 runs (100 atoms): 782 to 2,714 s each on 16 vCPUs (AMD EPYC, Intel Xeon).", "HSE06 levels in VASP, 4 runs (100 atoms): 193 to 325 s each on 16 vCPUs (Intel Xeon).", "r²SCAN optical spectrum in VASP, 4 runs (100 atoms): 518 to 655 s each on 16 vCPUs (AMD EPYC, Intel Xeon).", "r²SCAN response to a field in VASP (100 atoms): 5,855 s on 16 vCPUs (Intel Xeon)."]}